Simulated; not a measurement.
{"formula": "C2H13B11KNO", "space_group": "C2/m", "property": "lattice thermal conductivity", "of": {"temperature_K": 600}, "method": {"name": "the phonons' Boltzmann equation with three-phonon, four-phonon and isotope scattering, and wave-like tunnelling between branches, on forces from r²SCAN+rVV10", "program": "The DFT code, phono3py 4.13 and FourPhonon 1.3, with our own scripts for the force constants", "known_error": "In our tests near 300 K, some in PBEsol, crystals that were too anharmonic for this method or had imaginary modes came out at 0.3 to 4 times the measured value."}, "notes": ["An element's sites are numbered in the order in which the structure lists them.", "Wavevectors q are in the reciprocal axes of the conventional cell.", "The remaining notes are on the crystal's structure and ground state.", "The gap in r²SCAN+rVV10 is typically 20 to 30% too narrow, by our tests."], "caution": "Some of these results are doubtful; see the notes after them.", "values": {"conductivity_W_per_m_K": null}, "structure": {"cell": {"a": 10.753, "b": 8.984, "c": 11.655, "beta": 102.14}, "sites": [["K", "4i", 0.2378, 0, 0.1537], ["B", "4i", 0.0609, 0, 0.7235], ["B", "4i", 0.1418, 0, 0.8728], ["B", "4i", 0.3801, 0, 0.8014], ["B", "8j", 0.1467, 0.16, 0.7853], ["B", "8j", 0.1547, 0.0995, 0.6425], ["B", "8j", 0.2062, 0.34, 0.2586], ["B", "8j", 0.2128, 0.4007, 0.1162], ["C", "4i", 0.2934, 0, 0.661], ["C", "4i", 0.3087, 0, 0.4562], ["O", "4i", 0.3674, 0, 0.3756], ["N", "4i", 0.3639, 0, 0.5699], ["H", "4i", 0.0519, 0, 0.3051], ["H", "4i", 0.0822, 0, 0.9486], ["H", "4i", 0.2045, 0, 0.4382], ["H", "4i", 0.4621, 0, 0.5935], ["H", "4i", 0.4924, 0, 0.8155], ["H", "8j", 0.0932, 0.2723, 0.7991], ["H", "8j", 0.1198, 0.1653, 0.5533], ["H", "8j", 0.1491, 0.2365, 0.2847], ["H", "8j", 0.1629, 0.3303, 0.032]], "relaxed_in": "r²SCAN+rVV10", "starting_structure": "a measured one from the Crystallography Open Database"}, "ground_state": {"method": "r²SCAN+rVV10", "program": "dft", "energy_above_hull_meV_per_atom": 202, "magnetic_order": "none"}, "notes_on_the_results": {"notes": ["The conductivity isn't settled, since the calculation gives its phonons a mean width of 10.6% of their frequencies, which is too wide for the method, whose limit is 8%. That width may be the method's error, since the crystal has stiff bonds, with phonons up to 3189 cm⁻¹, and where such bonds swing, as in a molecular ion, this method can overstate four-phonon scattering. Without four-phonon scattering, whose calculated rates are unsure once they are so high, the mean width would be 2.5%. The fitted force constants give no imaginary phonon.", "The solution itself came to 1.21 W/(m K), as a mean over directions. That and the figures below may be far off, and count as no values. In our tests, crystals that were too anharmonic mostly came out at 0.4 to 0.9 times their measured conductivities, but CuI at 4 times. The force constants were fitted to the forces in 70 randomly displaced supercells, with Born charges found by perturbation theory with r²SCAN.", "By direction, the solution came to 1.53 W/(m K) along a, 0.94 along b and 1.17 along c.", "The heat capacity is 2.87 MJ/(m³ K). In displacements as large as classical thermal motion's, the cubic forces are 21% of the harmonic ones. The strongest bonds set that figure, which says little of a loosely held atom. Over all the modes, most of which carry little heat, the phonons' widths are on average 10.6% of their frequencies, and would be 2.5% without four-phonon scattering. Four-phonon collisions make 14% of the scattering of those that carry the heat.", "Half of the heat is carried by phonons below 39 cm⁻¹, and nine tenths below 100, in a spectrum that reaches 3189 and whose widest gap runs from 1733 to 2575. Half is carried by free paths of over 3.2 nm, in modes that hold 0.44% of the heat capacity. Half is carried by phonons that are faster than 2.3 km/s, and half by those that live longer than 1.3 ps. These medians follow whichever modes still carry the heat, so more scattering can raise them.", "By frequency, in steps of 20 cm⁻¹ from zero, the shares of the heat are 8, 43, 24, 11, 5, 2, 2 and 3%, with 3% above 160. By branch, counted from the lowest at each wavevector, the first 6 carry 21, 29, 8, 15, 2 and 3%, and the other 168 together 22%.", "These are the 8 modes with the largest shares of the heat on this mesh of 90 wavevectors, each with its number of equivalent wavevectors, its frequency, speed and lifetime, and their joint share: branch 4 at q = (1/3, 0, 0), ×2, 44 cm⁻¹, 3.5 km/s, 2.6 ps, 6.2%; branch 2 at q = (0, 1/5, 0), ×2, 20 cm⁻¹, 2.6 km/s, 7.2 ps, 5.6%; branch 3 at q = (0, 1/5, 0), ×2, 32 cm⁻¹, 4.1 km/s, 2.8 ps, 5.4%; branch 2 at q = (0, 0, 1/3), ×2, 24 cm⁻¹, 2.5 km/s, 4.0 ps, 4.7%; branch 2 at q = (1/3, 1/5, 0), ×4, 34 cm⁻¹, 2.4 km/s, 2.1 ps, 3.5%; branch 2 at q = (0, 1/5, 1/3), ×4, 35 cm⁻¹, 2.9 km/s, 1.3 ps, 3.2%; branch 2 at q = (1/3, 0, 0), ×2, 24 cm⁻¹, 2.2 km/s, 3.4 ps, 3.1%; branch 1 at q = (1/3, 0, 0), ×2, 22 cm⁻¹, 2.9 km/s, 1.9 ps, 3.1%. The modes nearest Γ also stand for the longer waves that the mesh misses, so their shares, and those of the lowest frequencies, depend on the mesh.", "It would be 5% higher without four-phonon scattering, 1% higher with one isotope of each element, and the same by relaxation times, which treat every collision as resisting the flow. Tunnelling between modes gives 84% of it, or 1.0 W/(m K), which is left out of the shares of the heat above. Our own correction for the longest sound waves, which phono3py's mesh samples poorly, gives 3% of the conductivity. In grains of 100 nm, whose walls scatter every phonon, it is 1.20 W/(m K), or 99% as much. That includes 1.0 W/(m K) of tunnelling, which was calculated again with the walls' scattering added to the modes' widths. Of the heat in those grains, tunnelling aside, half is carried below 42 cm⁻¹ and nine tenths below 101, and the lowest three branches carry 57%. With tunnelling, the conductivity within such a grain is 1.52 W/(m K) along a, 0.93 along b and 1.16 along c. Tunnelling isn't calculated again for the mean values without four-phonon scattering and with one isotope of each element, but is held at 1.0 W/(m K).", "By the fitted force constants, the lowest optical mode at Γ is 33 cm⁻¹, moving the atoms mostly along b, with 66% of its kinetic energy on B (17% on B7 and 15% on B4) and 17% on K; and the lowest mode of the waves that double the cell, at q = (0, 0, 1/2), is 15 cm⁻¹, moving the atoms mostly along b, with 68% of its kinetic energy on B (20% on B7 and 14% on B4) and 14% on K. Under 40 cm⁻¹ the fit can be off by tens of cm⁻¹, and can hide a weak instability. A mode can be low because its atoms are heavy, so these shares needn't show which atom is held most loosely.", "At 600 K its phonons are strongly damped. Heat then also shifts their frequencies, which is left out, and can change the value by a third or more. The widths and the four-phonon share may be too high, and the conductivity too low, since the crystal has stiff bonds, with phonons up to 3189 cm⁻¹, and where such bonds swing, as in a molecular ion, this method can overstate four-phonon scattering. Hydrogen's zero-point motion is large, and its effect on the force constants is left out. In our test, r²SCAN gave LiH 1.5 times its measured conductivity, and NaH 3 times a pressed pellet's.", "In its harmonic spectrum, by frozen waves, a mode at Γ or on the zone's boundary is too soft, beside the calculation's noise, to be sure of its frequency or that it's real."]}, "run_times": {"this_property": ["Drawing of randomly displaced supercells: 10 s on 4 vCPUs (Intel Xeon).", "r²SCAN+rVV10 single point, 74 runs: from 4 s (174 atoms, 2 k-points) to 38 s (290 atoms, 2 k-points) on 16 vCPUs, summing to 19 min.", "r²SCAN DFPT permittivity and Born charges with their ground state (58 atoms, 18 k-points, further k-points of its own for the field's response): 21 s on 16 vCPUs (Intel Xeon).", "phono3py and FourPhonon, phonon Boltzmann transport with three-phonon scattering and randomly sampled four-phonon processes, after a fit of force constants to given forces (58 atoms, 90 three-phonon q-points): 29 min on 32 vCPUs (AMD EPYC).", "Together these used 21 vCPU-hours."]}}